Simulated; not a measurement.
{"formula": "Ba2MgCl6", "space_group": "P2_1/c", "property": "electric field gradients and quadrupole couplings", "method": {"name": "r²SCAN+rVV10", "program": "dft", "known_error": "In our tests on 74 crystals, 83 quadrupole couplings of various elements lay typically 10% from the measured ones, and within 25% four times in five, though small ones can be far off."}, "notes": ["The gradients are for atoms at rest. Vzz is the tensor's principal value of largest size. A coupling is the size of eQVzz/h, for the isotope's tabulated quadrupole moment Q (Stone, IAEA, INDC(NDS)-0833, 2021). A site's number counts its element's sites in the structure's order.", "The remaining notes are on the crystal's structure and ground state.", "The gap of a halide in r²SCAN+rVV10 is typically 25 to 35% too narrow, by our tests."], "caution": "Some of these results are doubtful; see the notes after them.", "values": {"sites": {"Ba": {"Vzz_1e21_V_per_m2": 3.53, "asymmetry": 0.93, "isotope": "137Ba", "quadrupole_coupling_size_MHz": 20.2, "highest_NQR_line_MHz": 11.4}, "Mg": {"Vzz_1e21_V_per_m2": 0.7, "asymmetry": 0.77, "isotope": "25Mg", "quadrupole_coupling_size_MHz": 3.36, "highest_NQR_line_MHz": 0.922}, "Cl1": {"Vzz_1e21_V_per_m2": 2.22, "asymmetry": 0.97, "isotope": "35Cl", "quadrupole_coupling_size_MHz": 4.38, "highest_NQR_line_MHz": 2.51}, "Cl2": {"Vzz_1e21_V_per_m2": -5.13, "asymmetry": 0.57, "Vzz_axis": "at 72° to its shortest bond (to Mg)", "isotope": "35Cl", "quadrupole_coupling_size_MHz": 10.1, "highest_NQR_line_MHz": 5.33}, "Cl3": {"Vzz_1e21_V_per_m2": -2.15, "asymmetry": 0.63, "Vzz_axis": "at 85° to its shortest bond (to Mg)", "isotope": "35Cl", "quadrupole_coupling_size_MHz": 4.25, "highest_NQR_line_MHz": 2.26}}}, "structure": {"cell": {"a": 6.56, "b": 7.861, "c": 11.411, "beta": 123}, "sites": [["Ba", "4e", 0.2841, 0.1001, 0.7411], ["Mg", "2a", 0, 0, 0], ["Cl", "4e", 0.1645, 0.0207, 0.2515], ["Cl", "4e", 0.209, 0.7125, 0.0471], ["Cl", "4e", 0.3605, 0.1631, 0.0426]], "relaxed_in": "r²SCAN+rVV10", "starting_structure": "a calculated one from the Alexandria database"}, "ground_state": {"method": "r²SCAN+rVV10", "program": "dft", "energy_above_hull_meV_per_atom": 6, "magnetic_order": "none"}, "notes_on_the_results": {"notes": ["By Löwdin's projections, Cl1's p orbital along the axis of Vzz holds 1.86 electrons, and the two across it 1.87 each on average; Cl2's p orbital along the axis of Vzz holds 1.91 electrons, and the two across it 1.84 each on average; Cl3's p orbital along the axis of Vzz holds 1.86 electrons, and the two across it 1.85 each on average. These counts move charge from anions to cations, so they compare only between sites with like neighbours, and to about 0.03 electron. In our tests an imbalance of under 0.2 electron followed the gradient poorly.", "Where the asymmetry is near 1, Vzz's sign and axis say little."]}, "run_times": {"this_property": ["r²SCAN+rVV10 single point with electric field gradients (18 atoms, 80 k-points): 12 s on 16 vCPUs (Intel Xeon).", "r²SCAN+rVV10 single point (18 atoms, 80 k-points): 20 s on 16 vCPUs (Intel Xeon).", "Together these used 8.5 vCPU-minutes."]}}